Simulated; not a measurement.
{"formula": "Al2O3", "space_group": "Pbcn", "property": "core-level shift in X-ray photoemission", "of": {"line": "O 1s", "reference": "IrO₂, in space group 136"}, "method": {"name": "r²SCAN without spin–orbit coupling, with a core electron taken out of one atom in a supercell of 80 atoms, and the valence electrons relaxed (ΔSCF). Our own script subtracts the reference crystal's result", "program": "VASP 6.6.1, with our DFT code and pydefect 0.10.1 for a charged supercell's images", "known_error": "In our tests on 16 lines of oxides with a gap, 11 shifts were 0.4 to 1.5 eV above the measured ones, by 1.1 on average, and the others, which were Ti's and those of the narrow-gap Bi₂O₂Se, were up to 0.8 below them."}, "notes": ["The hole leaves the supercell charged. The screening part includes a correction of +0.75 eV for its periodic images, with the electrons' permittivity of 3.2 that our DFT code gives in r²SCAN.", "Counted from the valence band's top, as the known error's measurements of such crystals are too, a shift tells as much of that top as of the atom's charge. Counted from the Fermi level, as most spectra are, the line would lie higher by up to that top's real distance from the conduction band. The top is r²SCAN's, whose error differs between kinds of state, so a small shift between two crystals with unlike tops may be the functional's.", "The sites of O are numbered as the structure lists them, and a value without a site is the mean over its atoms.", "A positive shift is a higher binding energy than the reference's. The initial-state part is from the level's depth in the ground state, and the screening part is positive where the hole is screened less well than in the reference. Satellites, vibrations and surfaces are left out.", "The level's depth is from the crystal's own cell, and the screening part from two runs of the supercell with the same settings, with the hole and without. There the hole's atom is a species of its own, and the others may have softer PAW files.", "The reference was calculated at its measured structure.", "The remaining notes are on the crystal's structure and ground state.", "The gap in r²SCAN is typically 20 to 30% too narrow, by our tests."], "values": {"binding_energy_from_the_valence_band_top_eV": 528.71, "binding_energy_shift_eV": -1.29, "initial_state_part_eV": -3.98, "screening_part_eV": 2.69, "binding_energy_from_the_valence_band_top_by_site_eV": {"O1": 528.62, "O2": 528.75}, "binding_energy_shift_by_site_eV": {"O1": -1.38, "O2": -1.25}, "initial_state_part_by_site_eV": {"O1": -4.16, "O2": -3.89}, "screening_part_by_site_eV": {"O1": 2.78, "O2": 2.64}, "counted_from": "the valence band's top", "reference_counted_from": "the Fermi level"}, "structure": {"cell": {"a": 7.018, "b": 4.798, "c": 4.939}, "sites": [["Al", "8d", 0.1093, 0.2479, 0.031], ["O", "4c", 0, 0.9501, 0.25], ["O", "8d", 0.1541, 0.393, 0.3981]], "relaxed_in": "r²SCAN", "starting_structure": "a calculated one from the Materials Project"}, "ground_state": {"method": "r²SCAN", "program": "our DFT code", "energy_above_hull_meV_per_atom": 101, "magnetic_order": "none"}, "notes_on_the_results": {"notes": ["The remaining notes are on the crystal's structure and ground state.", "The crystal lies 101 meV per atom above another structure of this formula, a measured one (COD 2300448) in space group R-3c."]}, "run_times": {"this_property": ["Our DFT code, r²SCAN DFPT permittivity and Born charges with their ground state (20 atoms, 72 k-points, further k-points of its own for the field's response): 12 s on 4 vCPUs (AMD EPYC 9R45).", "pydefect, image-charge correction: 2 s on 4 vCPUs (AMD EPYC).", "Its runs, timed or not, include those on its reference."]}}